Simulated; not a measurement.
{"formula": "Cs2Rb3AuP2", "space_group": "P6_3/mmc", "property": "effective masses", "method": {"name": "r²SCAN+rVV10 without spin–orbit coupling or phonons, as the bare bands' conductivity masses, averaged over each edge's carriers at 300 K", "program": "The DFT code and BoltzTraP2 26.3.1"}, "notes": ["A carrier's mass is the harmonic mean over directions.", "The distance to the next band is the least at one k-point, among the states within 0.1 eV of the edge."], "caution": "Some of these results are doubtful; see the notes after them.", "structure": {"cell": {"a": 5.886, "c": 19.767}, "sites": [["Cs", "4f", "1/3", "2/3", 0.049], ["Rb", "2c", "1/3", "2/3", 0.25], ["Rb", "4e", 0, 0, 0.1527], ["Au", "2d", "1/3", "2/3", 0.75], ["P", "4f", "1/3", "2/3", 0.6292]], "relaxed_in": "r²SCAN+rVV10", "starting_structure": "a calculated one, made by putting other elements into a structure from the Materials Project or the Crystallography Open Database and relaxing it with the learned potential PET-OMat"}, "values": {"electron_mass_mₑ": 0.37, "electron_masses_by_direction_mₑ": {"in the ab plane": 0.38, "along c": 0.36}, "electron_density_of_states_mass_mₑ": 0.36, "effective_density_of_conduction_states_at_300_K_per_cm3": 5.5e+18, "conduction_bottom_at": "Γ", "distance_to_the_next_conduction_band_eV": 0.33, "hole_mass_mₑ": 1.3, "hole_masses_by_direction_mₑ": {"in the ab plane": 1.9, "along c": 0.76}, "hole_density_of_states_mass_mₑ": 2.6, "effective_density_of_valence_states_at_300_K_per_cm3": 1.1e+20, "valence_top_at": "M", "distance_to_the_next_valence_band_eV": 0.06}, "ground_state": {"method": "r²SCAN+rVV10", "program": "dft", "energy_above_hull_meV_per_atom": 1, "magnetic_order": "none"}, "notes_on_the_results": {"notes": ["The gap of these bands, 0.44 eV, is well under HSE06's with spin–orbit coupling, 0.87, so their edges may be other states than the real ones, or have other shapes.", "The remaining notes are on the crystal's structure and ground state.", "In r²SCAN+rVV10, a gap as narrow as this crystal's is often half the real one, or less."], "on_the_method": {"known_error": "These bands' gap is far from HSE06's, which our tests don't cover, and a light band's mass can then be off by a factor of two or more."}}, "run_times": {"this_property": ["r²SCAN+rVV10 single point with band energies, 6 runs (16 atoms, 54 k-points): from 15 s (bands at 16 k-points) to 63 s (bands at 320 k-points) on 16 vCPUs, summing to 3.5 min.", "BoltzTraP2, band interpolation and Boltzmann transport (16 atoms, 6 bands, 207 irreducible k-points): 17 s on 4 vCPUs (AMD EPYC).", "Together these used 58 vCPU-minutes."]}}